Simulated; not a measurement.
{"formula": "K2MnTiS4", "space_group": "Fddd", "property": "band gap", "method": {"name": "HSE06, without phonons or spin–orbit coupling", "program": "dft", "known_error": "In our tests on 44 magnetic insulators of 3d metals, HSE06 missed the measured gap, mostly an edge of absorption, by 0.7 eV on average, and was usually too wide."}, "notes": ["HSE06's band edges were sought on its k-mesh, at points where the ground state's bands lie at or near their edges, and where its own levels pointed to a narrower gap. So a place that symmetry doesn't fix is usually taken from those bands, and is only rough.", "Coordinates of k are in the reciprocal axes of the conventional cell.", "The remaining notes are on the crystal's structure and ground state.", "r²SCAN+rVV10 can choose the wrong magnetic order, or give one to a crystal that really has none."], "structure": {"origin_choice": 2, "cell": {"a": 5.766, "b": 12.969, "c": 22.734}, "sites": [["K", "16g", 0.125, 0.125, 0.3033], ["Mn", "8a", 0.125, 0.125, 0.125], ["Ti", "8b", 0.125, 0.125, 0.625], ["S", "32h", 0.1141, 0.2737, 0.8205]], "relaxed_in": "r²SCAN+rVV10", "starting_structure": "a calculated one from the Alexandria database"}, "values": {"band_gap_eV": 2.08, "gap_type": "indirect", "valence_top_at": "near k = (0.48, 0.03, 0)", "conduction_bottom_at": "Γ", "least_direct_gap_eV": 2.6, "least_direct_gap_at": "near k = (0.27, 0, 0)"}, "ground_state": {"method": "r²SCAN+rVV10", "program": "dft", "energy_above_hull_meV_per_atom": 51, "band_gap_eV": 1.07, "magnetic_order": "antiferromagnetic"}, "run_times": {"this_property": ["HSE06 single point with band energies (16 atoms, 24 k-points, bands at 2 k-points, spin-polarised): 88 s on 16 vCPUs (Intel Xeon)."]}}